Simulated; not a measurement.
{"formula": "La5Cu2Sb", "space_group": "I4/mcm", "property": "plasma frequency and Fermi velocity", "method": {"name": "r²SCAN", "program": "The DFT code and BoltzTraP2 26.3.1", "known_error": "In our tests on 28 metals, its plasma frequencies missed the measured ones by 13% in the median and were mostly too high, most of all in the magnets Fe and FeSn, at 1.7 and 2.6 times the measured."}, "notes": ["BoltzTraP2 interpolated the bands from 834 irreducible k-points. The sums over the Fermi surface are at 300 K, without spin–orbit coupling. The plasma frequency is Drude's, unscreened. All electrons are taken to have one mean free path λ, which isn't calculated. Correlations that make electrons heavier are left out.", "These are the figures of the magnetic order that is given, and can change much with that order."], "caution": "The crystal's structure or ground state is in some doubt; see the notes after the results.", "values": {"plasma_frequency_eV": 2.17, "rms_fermi_velocity_1e5_m_per_s": 2.37, "resistivity_times_mean_free_path_1e-16_ohm_m2": 26.7, "lowest_plasma_frequency_eV": 2.15, "highest_plasma_frequency_eV": 2.22, "resistivity_times_mean_free_path_along_best_axis_1e-16_ohm_m2": 25.9, "resistivity_times_mean_free_path_along_worst_axis_1e-16_ohm_m2": 27.2, "spin_polarisation_of_current_percent": -11}, "structure": {"cell": {"a": 8.401, "c": 13.328}, "sites": [["La", "4c", 0, 0, 0], ["La", "16l", 0.1536, 0.6536, 0.1413], ["Cu", "8h", 0.3661, 0.8661, 0], ["Sb", "4a", 0, 0, 0.25]], "relaxed_in": "r²SCAN", "starting_structure": "a calculated one from the Alexandria database"}, "ground_state": {"method": "r²SCAN", "program": "dft", "energy_above_hull_meV_per_atom": 44, "magnetic_order": "ferromagnetic", "kind_of_order_is_decided_in_this_method": false}, "notes_on_the_results": {"notes": ["The plasma frequency is 2.15 eV in the ab plane and 2.22 along c, with a root mean square of 2.17.", "The resistivity times λ is 27.2 × 10⁻¹⁶ Ω m² in the ab plane and 25.9 along c, with a harmonic mean of 26.7.", "The mean plasma frequency is 1.45 eV for the majority spin and 1.62 eV for the minority spin, which add in squares. In these sums the two spins have 0.53 and 0.41 states per eV and atom, with root-mean-square velocities of 2.11 and 2.68 × 10⁵ m/s. With one relaxation time, the current's spin polarisation is 11%, in favour of the minority spin.", "The remaining notes are on the crystal's structure and ground state.", "The magnetic order is undecided, since a rougher run with opposed spins, which are slight within the atomic spheres, ended near or below parallel spins and wasn't followed up. DFT often gives a metal weak moments that the real one lacks, so this one's may not be real."]}, "run_times": {"this_property": ["r²SCAN single point with band energies, 10 runs (16 atoms, 200 k-points, spin-polarised): from 47 s (bands at 50 k-points) to 7.2 min (bands at 320 k-points) on 16 vCPUs, summing to 34 min.", "BoltzTraP2, band interpolation and Boltzmann transport, 5 runs (16 atoms): from 3 s (25 bands, 50 irreducible k-points) to 10 s (26 bands, 834 irreducible k-points) on 4 vCPUs (AMD EPYC), summing to 32 s.", "Together these used 9.1 vCPU-hours."]}}